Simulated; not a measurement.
{"formula": "CoMn5O12", "space_group": "C2/m", "property": "electric field gradients and quadrupole couplings", "method": {"name": "r²SCAN+U+rVV10 (U = 2.3 eV on Co and 1.7 eV on Mn)", "program": "dft", "known_error": "In our tests on 74 crystals, none a known magnet or with a U, 83 quadrupole couplings lay typically 10% from the measured ones, but small ones can be far off, and in four salts with nearly degenerate d orbitals Fe's Mössbauer splittings were mostly 1.6 to 3 times too large."}, "notes": ["The gradients are for atoms at rest. Vzz is the tensor's principal value of largest size. A coupling is the size of eQVzz/h, for the isotope's tabulated quadrupole moment Q (Stone, IAEA, INDC(NDS)-0833, 2021). A site's number counts its element's sites in the structure's order.", "The gradients are those of the magnetic state, whose order, uneven filling of the orbitals or slight distortion can give a site a gradient or an asymmetry that the structure's symmetry forbids. Where it makes a site's atoms differ, the largest is given. An NQR line leaves out the hyperfine field of that order, which would split it.", "The remaining notes are on the crystal's structure and ground state.", "In our tests on oxides, the gap in r²SCAN with a U missed measured ones by 0.5 eV on average, and was about as often too wide as too narrow.", "r²SCAN+U+rVV10 can choose the wrong magnetic order, or give one to a crystal that really has none."], "caution": "Some of these results are doubtful; see the notes after them.", "values": {"sites": {"Co": {"Vzz_1e21_V_per_m2": 12.1, "asymmetry": 0.0, "Vzz_axis": "at 60° to its shortest bond (to O)", "isotope": "59Co", "quadrupole_coupling_size_MHz": 123, "highest_NQR_line_MHz": 26.4}, "Mn1": {"Vzz_1e21_V_per_m2": 1.96, "asymmetry": 0.05, "isotope": "55Mn", "quadrupole_coupling_size_MHz": 15.6, "highest_NQR_line_MHz": 4.69}, "Mn2": {"Vzz_1e21_V_per_m2": 2.37, "asymmetry": 0.0, "isotope": "55Mn", "quadrupole_coupling_size_MHz": 18.9, "highest_NQR_line_MHz": 5.68}, "Mn3": {"Vzz_1e21_V_per_m2": 1.96, "asymmetry": 0.02, "isotope": "55Mn", "quadrupole_coupling_size_MHz": 15.6, "highest_NQR_line_MHz": 4.68}, "O1": {"Vzz_1e21_V_per_m2": -3.38, "asymmetry": 0.0, "isotope": "17O", "quadrupole_coupling_size_MHz": 2.09, "highest_NQR_line_MHz": 0.628}, "O2": {"Vzz_1e21_V_per_m2": 3.89, "asymmetry": 0.94, "isotope": "17O", "quadrupole_coupling_size_MHz": 2.41, "highest_NQR_line_MHz": 0.643}, "O3": {"Vzz_1e21_V_per_m2": 3.89, "asymmetry": 0.94, "isotope": "17O", "quadrupole_coupling_size_MHz": 2.41, "highest_NQR_line_MHz": 0.643}, "O4": {"Vzz_1e21_V_per_m2": -3.39, "asymmetry": 0.0, "isotope": "17O", "quadrupole_coupling_size_MHz": 2.1, "highest_NQR_line_MHz": 0.629}}}, "structure": {"cell": {"a": 4.944, "b": 8.564, "c": 8.955, "beta": 79.4}, "sites": [["Co", "2a", 0, 0, 0], ["Mn", "2d", 0, 0.5, 0.5], ["Mn", "4g", 0, 0.3333, 0], ["Mn", "4h", 0, 0.1667, 0.5], ["O", "4i", 0.2028, 0, 0.3922], ["O", "4i", 0.3663, 0, 0.8933], ["O", "8j", 0.1298, 0.1654, 0.1067], ["O", "8j", 0.2025, 0.3332, 0.3921]], "relaxed_in": "r²SCAN+U+rVV10 (U = 2.3 eV on Co and 1.7 eV on Mn)", "starting_structure": "a calculated one from the Alexandria database"}, "ground_state": {"method": "r²SCAN+U+rVV10", "program": "dft", "energy_above_hull_meV_per_atom": 97, "magnetic_order": "ferromagnetic"}, "notes_on_the_results": {"notes": ["By Löwdin's projections, Co's d orbitals hold 7.05 electrons, and dxy + dx²−y² − (dxz + dyz)/2 − dz² is +0.34, with z along the axis of Vzz. These counts move charge from anions to cations, so they compare only between sites with like neighbours, and to about 0.03 electron. A positive imbalance makes Vzz more positive, but uneven p orbitals, which aren't counted, often outweigh it.", "Where the asymmetry is near 1, Vzz's sign and axis say little.", "The remaining notes are on the crystal's structure and ground state.", "The electrons with a U may settle in several states, and this is the lowest that a search found in this cell."]}, "run_times": {"this_property": ["r²SCAN+U+rVV10 single point with electric field gradients (18 atoms, 256 k-points, spin-polarised): 31 s on 16 vCPUs (AMD EPYC).", "r²SCAN+U+rVV10 single point (18 atoms, 256 k-points, spin-polarised): 46 s on 16 vCPUs (AMD EPYC).", "Together these used 21 vCPU-minutes."]}}